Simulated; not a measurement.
{"formula": "GdYW2Si2C", "space_group": "Cm", "property": "Bader charges", "method": {"name": "r²SCAN, with Bader's analysis of the density", "program": "our DFT code", "known_error": "In our tests on over 100 crystals, our DFT code's and VASP's mean charges of an element differed by 0.01 e in the median, and by about 0.3 e at most, in perchlorates, where our DFT code's match a calculation with all the electrons."}, "notes": ["A Bader charge is not an oxidation state: in a salt it's usually smaller, and in an alloy it also counts how the atoms share the space.", "Our own script averages the atoms' charges, and gives any maximum of the density on a bond between two like atoms of a non-metal or metalloid to those atoms.", "Electrons between the atoms, as in an electride, count as an atom's unless the density has a maximum there.", "The values leave out spin–orbit coupling.", "The remaining notes are on the crystal's structure and ground state.", "r²SCAN can choose the wrong magnetic order in a metal."], "caution": "The crystal's structure or ground state is in some doubt; see the notes after the results.", "values": {"mean_charges_e": {"Gd": 1.56, "Y": 1.72, "W": 0.26, "Si": -1.02, "C": -1.77}, "mean_basin_volumes_Å3": {"Gd": 16.9, "Y": 15.0, "W": 18.3, "Si": 20.6, "C": 14.2}}, "structure": {"cell": {"a": 11.053, "b": 3.855, "c": 7.144, "beta": 125.43}, "sites": [["Gd", "2a", 0, 0, 0], ["Y", "2a", 0.1511, 0, 0.5958], ["W", "2a", 0.3686, 0, 0.2164], ["W", "2a", 0.7834, 0, 0.3816], ["Si", "2a", 0.4431, 0, 0.6337], ["Si", "2a", 0.7082, 0, 0.963], ["C", "2a", 0.5764, 0, 0.3005]], "relaxed_in": "r²SCAN", "starting_structure": "a calculated one from the Open Quantum Materials Database"}, "ground_state": {"method": "r²SCAN", "program": "our DFT code", "energy_above_hull_meV_per_atom": 0, "magnetic_order": "antiferromagnetic", "kind_of_order_is_decided_in_this_method": false}, "notes_on_the_results": {"notes": ["The remaining notes are on the crystal's structure and ground state.", "The magnetic order is undecided, since the lowest states are too close to rank with confidence."]}, "run_times": {"this_property": ["Our DFT code, r²SCAN single point with Bader charges (14 atoms, 378 k-points, spin-polarised): 3.9 min on 16 vCPUs (Intel Xeon)."]}}